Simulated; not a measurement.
{"formula": "Tl3PaS4", "space_group": "Cmmm", "property": "electric field gradients and quadrupole couplings", "method": {"name": "r²SCAN+rVV10", "program": "dft", "known_error": "In our tests on 74 crystals, 83 quadrupole couplings of various elements lay typically 10% from the measured ones, and within 25% four times in five, though small ones can be far off."}, "notes": ["The gradients are for atoms at rest. Vzz is the tensor's principal value of largest size. A coupling is the size of eQVzz/h, for the isotope's tabulated quadrupole moment Q (Stone, IAEA, INDC(NDS)-0833, 2021). A site's number counts its element's sites in the structure's order.", "Spin–orbit coupling is left out, which can move the gradients at and beside Tl and Pa. In our tests it moved some heavy elements' by next to nothing, and Bi's in Bi₂Se₃ by over half.", "We haven't compared a gradient at Tl1 and Tl2 with measurement, so the known error doesn't cover it.", "The remaining notes are on the crystal's structure and ground state.", "Few compounds of Pa have been made, so a missing competing phase is likelier than usual.", "The ground state's two gaps alone don't show whether spin–orbit coupling has inverted the bands.", "Without spin–orbit coupling, a narrow gap in r²SCAN+rVV10 of a compound of Sb, Te, Hg or Tl can be too wide as well as too narrow.", "With spin–orbit coupling a gap in r²SCAN+rVV10 is usually too narrow, unless the bands are inverted, so it needn't be nearer the real one than the gap without."], "caution": "Some of these results are doubtful; see the notes after them.", "values": {"sites": {"Tl1": {"Vzz_1e21_V_per_m2": -5.91, "asymmetry": 0.3}, "Tl2": {"Vzz_1e21_V_per_m2": -7.46, "asymmetry": 0.79}, "Pa": {"Vzz_1e21_V_per_m2": null}, "S1": {"Vzz_1e21_V_per_m2": 1.32, "asymmetry": 0.31, "Vzz_axis": "along a", "isotope": "33S", "quadrupole_coupling_size_MHz": 2.21, "highest_NQR_line_MHz": 1.12}, "S2": {"Vzz_1e21_V_per_m2": -2.18, "asymmetry": 0.75, "Vzz_axis": "along b (towards a neighbouring Pa)", "isotope": "33S", "quadrupole_coupling_size_MHz": 3.67, "highest_NQR_line_MHz": 2.0}}}, "structure": {"cell": {"a": 8.913, "b": 12.277, "c": 4.118}, "sites": [["Tl", "2a", 0, 0, 0], ["Tl", "4f", 0.25, 0.25, 0.5], ["Pa", "2b", 0.5, 0, 0], ["S", "4h", 0.2972, 0, 0.5], ["S", "4i", 0, 0.2926, 0]], "relaxed_in": "r²SCAN+rVV10", "starting_structure": "a calculated one from the Open Quantum Materials Database"}, "ground_state": {"method": "r²SCAN+rVV10", "program": "dft", "energy_above_hull_meV_per_atom": 0, "magnetic_order": "none"}, "notes_on_the_results": {"notes": ["In 10²¹ V/m², Vzz comes out as +29.4 (asymmetry 1.00) at Pa. That isn't given as a value, since the f shell may be partly filled, and this calculation can't be relied on for which of its orbitals are filled.", "By Löwdin's projections, S1's p orbital along the axis of Vzz holds 1.49 electrons, and the two across it 1.51 each on average; S2's p orbital along the axis of Vzz holds 1.49 electrons, and the two across it 1.49 each on average. These counts move charge from anions to cations, so they compare only between sites with like neighbours, and to about 0.03 electron. In our tests an imbalance of under 0.2 electron followed the gradient poorly.", "Where the asymmetry is near 1, Vzz's sign and axis say little."]}, "run_times": {"this_property": ["r²SCAN+rVV10 single point with electric field gradients (8 atoms, 168 k-points): 33 s on 4 vCPUs (Intel Xeon).", "r²SCAN+rVV10 single point (8 atoms, 168 k-points): 33 s on 4 vCPUs (Intel Xeon).", "Together these used 4.4 vCPU-minutes."]}}